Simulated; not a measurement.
{"formula": "LaAgAsO", "space_group": "P4/nmm", "property": "plasma frequency and Fermi velocity", "method": {"name": "r²SCAN", "program": "The DFT code and BoltzTraP2 26.3.1", "known_error": "In our tests on 28 metals, its plasma frequencies missed the measured ones by 13% in the median and were mostly too high, most of all in the magnets Fe and FeSn, at 1.7 and 2.6 times the measured."}, "notes": ["BoltzTraP2 interpolated the bands from 126 irreducible k-points. The sums over the Fermi surface are at 300 K, without spin–orbit coupling. The plasma frequency is Drude's, unscreened. All electrons are taken to have one mean free path λ, which isn't calculated. Correlations that make electrons heavier are left out."], "structure": {"origin_choice": 2, "cell": {"a": 4.151, "c": 9.203}, "sites": [["La", "2c", 0.25, 0.25, 0.3709], ["Ag", "2a", 0.75, 0.25, 0], ["As", "2c", 0.25, 0.25, 0.8194], ["O", "2b", 0.75, 0.25, 0.5]], "relaxed_in": "r²SCAN", "starting_structure": "a calculated one from the Alexandria database"}, "values": {"plasma_frequency_eV": 2.68, "rms_fermi_velocity_1e5_m_per_s": 3.09, "resistivity_times_mean_free_path_1e-16_ohm_m2": 22.9, "lowest_plasma_frequency_eV": 1.64, "highest_plasma_frequency_eV": 3.08, "resistivity_times_mean_free_path_along_best_axis_1e-16_ohm_m2": 17.6, "resistivity_times_mean_free_path_along_worst_axis_1e-16_ohm_m2": 58.6}, "ground_state": {"method": "r²SCAN", "program": "dft", "energy_above_hull_meV_per_atom": 70, "magnetic_order": "none"}, "notes_on_the_results": {"notes": ["The plasma frequency is 3.08 eV in the ab plane and 1.64 along c, with a root mean square of 2.68. On their own k-mesh, these sums have 0.57 states per eV and atom at the Fermi level.", "The resistivity times λ is 17.6 × 10⁻¹⁶ Ω m² in the ab plane and 58.6 along c, with a harmonic mean of 22.9."]}, "run_times": {"this_property": ["r²SCAN single point with band energies, 2 runs (8 atoms, 294 k-points): 12 s (bands at 126 k-points) and 13 s (bands at 60 k-points) on 4 vCPUs (AMD EPYC).", "r²SCAN single point with band energies (8 atoms, 294 k-points, bands at 320 k-points): 12 s on 16 vCPUs (Intel Xeon).", "BoltzTraP2, band interpolation and Boltzmann transport, 2 runs (8 atoms, 4 bands): 2 s (60 irreducible k-points) and 2 s (126 irreducible k-points) on 4 vCPUs (AMD EPYC).", "Together these used 5.1 vCPU-minutes."]}}